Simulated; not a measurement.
{"formula": "PbV2O6", "space_group": "C2/m", "property": "Seebeck coefficient against doping and temperature", "of": {"carriers": "electrons"}, "method": {"name": "Boltzmann equation at a constant relaxation time, on HSE06's bands with spin–orbit coupling, as our own script fitted them to its levels and r²SCAN's", "program": "The DFT code and BoltzTraP2 26.3.1", "known_error": "In our only tests with gaps over 1 eV in r²SCAN, on three oxides and TiCoSb, whose gaps reach 2.2 eV, it fell short of all 14 measured coefficients, typically by a third. Our checks add no k-points between the lines that a note describes, so a value can occasionally be off by several times what they show, above all where many bands cross near an edge, as in a supercell."}, "notes": ["Each mass is that of one parabolic band with as many electrons and the same conductivity or Seebeck coefficient.", "The values without an axis are for grains of all orientations side by side. In so low a symmetry the axes are the conductivity's principal ones, which are found anew at each doping and temperature.", "While one sign of carrier conducts, the coefficient depends on how the relaxation time changes with energy, and not on its length. The second set of values has scattering in proportion to the density of states, which in doped crystals missed measurements by more, nearly always falling short, and sometimes had the wrong sign.", "Doping only moves the Fermi level in the static crystal's bands, which is crude at 10²¹ per cm³. Phonon drag and polarons are left out, and whether the crystal can be so doped or so heated isn't calculated.", "The remaining notes are on the crystal's structure and ground state.", "In our tests on thirteen oxides of pentavalent V, the gap in r²SCAN was from 13% narrower than the measured one to 30% wider, and more often wider."], "caution": "Some of these results are doubtful; see the notes after them.", "values": {"net_doping_per_cm3": [1e+18, 1e+19, 1e+20, 1e+21], "seebeck_coefficient_microvolt_per_K": {"300 K": [-773, -574, -377, -186], "600 K": [-829, -630, -432, -233], "900 K": [-850, -652, -453, -253]}, "seebeck_coefficient_with_scattering_by_density_of_states_microvolt_per_K": {"300 K": [-751, -553, -356, -169], "600 K": [-820, -621, -423, -226], "900 K": [-846, -647, -449, -250]}, "seebeck_coefficient_by_axis_microvolt_per_K": {"best conducting": {"300 K": [-789, -591, -393, -198], "600 K": [-835, -636, -438, -237], "900 K": [-852, -653, -455, -254]}, "second": {"300 K": [-710, -512, -314, -132], "600 K": [-819, -621, -424, -237], "900 K": [-860, -662, -463, -264]}, "third": {"300 K": [-799, -601, -402, -195], "600 K": [-805, -607, -406, -198], "900 K": [-824, -626, -428, -230]}}, "conductivity_over_relaxation_time_1e18_per_ohm_m_s": {"300 K": [0.0035, 0.035, 0.35, 3.3], "600 K": [0.003, 0.03, 0.3, 2.9], "900 K": [0.0025, 0.025, 0.25, 2.4]}, "conductivity_over_relaxation_time_by_axis_1e18_per_ohm_m_s": {"best conducting": {"300 K": [0.007, 0.07, 0.7, 7.1], "600 K": [0.0065, 0.065, 0.65, 6.4], "900 K": [0.0056, 0.056, 0.56, 5.4]}, "second": {"300 K": [0.0024, 0.024, 0.23, 1.8], "600 K": [0.0014, 0.014, 0.14, 1.3], "900 K": [0.0012, 0.012, 0.12, 1.2]}, "third": {"300 K": [0.0012, 0.012, 0.12, 1.2], "600 K": [0.0011, 0.011, 0.11, 0.98], "900 K": [0.00081, 0.0081, 0.081, 0.74]}}, "fermi_level_above_the_conduction_band_bottom_eV": {"300 K": [-0.18, -0.12, -0.06, 0.01], "600 K": [-0.4, -0.28, -0.16, -0.03], "900 K": [-0.64, -0.46, -0.28, -0.09]}, "conductivity_mass_in_electron_masses": {"300 K": [8.0, 8.0, 8.0, 8.4], "600 K": [9.4, 9.4, 9.4, 9.7], "900 K": [11, 11, 11, 12]}, "seebeck_mass_in_electron_masses": {"300 K": [8.7, 8.7, 8.7, 8.5], "600 K": [6.7, 6.7, 6.7, 6.3], "900 K": [5.3, 5.3, 5.2, 5.0]}, "highest_power_factor_over_relaxation_time_1e10_W_per_m_K2_s": {"300 K": 12, "600 K": 16, "900 K": 16}, "doping_at_that_power_factor_per_cm3": {"300 K": 1e+21, "600 K": 1e+21, "900 K": 1e+21}, "seebeck_coefficient_at_that_power_factor_microvolt_per_K": {"300 K": -186, "600 K": -233, "900 K": -253}, "gap_of_these_bands_eV": 3.3}, "structure": {"cell": {"a": 15.473, "b": 3.656, "c": 9.349, "beta": 111.14}, "sites": [["Pb", "4i", 0.1243, 0, 0.2201], ["V", "4i", 0.1645, 0, 0.6324], ["V", "4i", 0.395, 0, 0.1535], ["O", "4i", 0.0934, 0, 0.4549], ["O", "4i", 0.11, 0, 0.7928], ["O", "4i", 0.2735, 0, 0.6345], ["O", "4i", 0.3332, 0, 0.3057], ["O", "4i", 0.3325, 0, 0.9711], ["O", "4i", 0.4934, 0, 0.83]], "relaxed_in": "r²SCAN+rVV10", "starting_structure": "a calculated one from the Materials Project"}, "ground_state": {"method": "r²SCAN+rVV10", "program": "dft", "energy_above_hull_meV_per_atom": 12, "magnetic_order": "none"}, "notes_on_the_results": {"notes": ["The electrons are so heavy that they may hop rather than move in bands, which the calculation assumes.", "The bands are r²SCAN's, corrected by a fit to HSE06's own levels at 39 k-points. Near the edges the fit misses a point that is left out of it by about 6 meV, on average.", "The bands have a gap of 3.30 eV, against a gap of 2.35 eV in r²SCAN with spin–orbit coupling.", "Within 0.3 eV of their bottom, the conduction bands have minima at the zone-boundary point k = (0.5, 0.5, −0.5) (one valley), at the zone-boundary point k = (0, 0, 0.5) (one valley, 0.01 eV higher), at a point near k = (1, 0.43, −0.5) (2 valleys, 0.07 eV higher), at Γ (one valley, 0.15 eV higher) and further off at other points. Here k is in the reciprocal axes of the conventional cell. Valleys with a barrier of under 15 meV between them count as one. Where two bands cross, the interpolation can make the crossing look like a valley.", "The sums count the calculated bands' states within 1.2 eV of the band edges, with BoltzTraP2's limit on the Fermi function's argument (fd._FD_XMAX) set to 60. For the second set, our script finds the mean squared velocity at each energy in bins of 0.005 meV, on up to eight randomly shifted k-meshes.", "BoltzTraP2 interpolated the bands from 1,752 k-points that symmetry leaves distinct, and misses further points near the edges by about 1 meV. The crystal's lattice planes lie up to 8.7 Å apart, so each k-point near a band edge was put on a line of 16 across the zone, at right angles to those planes. As a check, the sums were repeated with lines of half as many, and with a Fourier series that is smoother from one line to the next, each time with other random shifts. That changes the given tables of Seebeck coefficients and conductivities by 1% or less, with a coefficient's size taken as at least 86 μV/K and at most 500.", "The highest power factor is sought among the dopings of 10¹⁷ to 10²¹ per cm³ that give the coefficient the carriers' own sign, and leave the Fermi level within 0.5 eV of the gap. At 300, 600 and 900 K it is still rising at one of those limits.", "The remaining notes are on the crystal's structure and ground state.", "The crystal lies 12 meV per atom above another structure of this formula, one built by analogy with a form of PbNb₂O₆, in space group R-3."]}, "run_times": {"this_property": ["r²SCAN single point (18 atoms, 60 k-points): 51 s on 4 vCPUs (Intel Xeon).", "r²SCAN single point (18 atoms, 180 k-points): 13 s on 16 vCPUs (Intel Xeon).", "r²SCAN single point with band energies, 2 runs (18 atoms, 60 k-points): 9 s (bands at 48 k-points) and 16 s (bands at 100 k-points) on 16 vCPUs (Intel Xeon).", "r²SCAN single point with band energies (18 atoms, 60 k-points, bands at 15 k-points): 18 s on 4 vCPUs (Intel Xeon).", "r²SCAN+SOC single point with band energies, 5 runs (18 atoms, 60 k-points): from 20 s (bands at 9 k-points) to 37 s (bands at 79 k-points) on 16 vCPUs, summing to 2.3 min.", "Gaussian-process model of a hybrid's correction to the bands, 3 runs: 1 to 2 s each on 4 vCPUs (AMD EPYC), summing to 5 s.", "HSE06+SOC single point with band energies, 3 runs (18 atoms, 20 k-points, light settings): from 72 s (bands at 9 k-points) to 88 s (bands at 12 k-points) on 16 vCPUs (AMD EPYC), summing to 3.9 min.", "r²SCAN+SOC single point with band energies, 17 runs (18 atoms, 60 k-points, bands at 92 k-points): 34 s to 2.0 min each on 16 vCPUs (Intel Xeon), summing to 23 min.", "BoltzTraP2, band interpolation and Boltzmann transport, 3 runs (18 atoms, 12 bands): from 22 s (888 irreducible k-points) to 32 s (1,752 irreducible k-points) on 4 vCPUs (AMD EPYC), summing to 84 s.", "BoltzTraP2, band interpolation and search for valleys (18 atoms, 12 bands, 194 irreducible k-points): 3 s on 4 vCPUs (AMD EPYC).", "Together these used 8.1 vCPU-hours."]}}